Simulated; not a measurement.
{"formula": "La2MgRuC", "space_group": "P4/mmm", "property": "relaxed structure and formation energy", "method": {"name": "r²SCAN", "program": "dft", "known_error": "On alloys and other crystals with few anions or none in our tests, it missed measured formation enthalpies by 0.05 eV per atom and volumes by 1.5% on average. Its competing phases and elements may have used any of our builds. Put on one zero, their energies agreed within 0.13 meV per atom in nine of ten, but about one magnetic run in fifty ended in another state."}, "notes": ["A learned potential took the relaxation's first steps, and DFT finished it. No distortion of lower symmetry was looked for, except any that an order of spins or orbitals brings, so the crystal may be unstable against one.", "The hull is built from a list of measured and predicted phases of these elements, in the same method. Most of those were relaxed by a learned potential and then loosely by DFT, which in a few left the potential's cell as it was.", "In our tests the cohesive energies of 22 transition metals missed by 0.4 eV per atom on average, and a compound carries its elements' errors in proportion.", "The states at the Fermi level are averaged over about 0.1 eV.", "Our list of phases has no other structure of this formula, so none was compared."], "values": {"formation_energy_eV_per_atom": -0.226, "energy_above_hull_meV_per_atom": 74, "cohesive_energy_eV_per_atom": 4.92, "band_gap_eV": 0.0, "states_at_fermi_level_per_eV_per_atom": 0.52, "unenhanced_sommerfeld_coefficient_mJ_per_K2_per_mol_of_atoms": 1.22, "density_g_per_cm3": 5.97, "volume_Å3_per_atom": 23.09, "magnetic_order": "none", "dimensions_of_bonding": 3, "is_polar": false, "nearest_neighbours_Å": {"Ru–C": 1.97, "La–C": 2.71, "La–Mg": 3.35}, "neighbours": {"La": "2 C at 2.71 Å (180° apart), 4 Mg at 3.35 Å, 4 Ru at 3.35 Å and 6 La (4 at 3.83 and 2 at 3.93 Å)", "Mg": "8 La at 3.35 Å", "Ru": "2 C at 1.97 Å (180° apart) and 8 La at 3.35 Å", "C": "2 Ru at 1.97 Å (180° apart) and 4 La at 2.71 Å [CRu₂La₄ octahedron]"}, "shortest_distances_of_other_pairs_Å": {"Mg–Ru": 3.83, "Mg–Mg": 3.93, "Ru–Ru": 3.93}, "lowest_mixture_of_other_formulas": [{"formula": "La5Mg2Ru3", "space_group": "I2_13", "share_of_atoms": 0.439, "formation_energy_eV_per_atom": -0.284, "structure_is_by_analogy": true}, {"formula": "La7Ru4C9", "space_group": "C2/m", "share_of_atoms": 0.281, "formation_energy_eV_per_atom": -0.371, "structure_is_by_analogy": true}, {"formula": "LaMg3", "space_group": "Fm-3m", "share_of_atoms": 0.15, "formation_energy_eV_per_atom": -0.152, "structure_is_from": "the Materials Project"}, {"formula": "La11Ru3C18", "space_group": "R-3", "share_of_atoms": 0.131, "formation_energy_eV_per_atom": -0.375, "structure_is_by_analogy": true}], "energy_above_that_mixture_meV_per_atom": 74}, "structure": {"cell": {"a": 5.418, "c": 3.933}, "sites": [["La", "2e", 0, 0.5, 0.5], ["Mg", "1a", 0, 0, 0], ["Ru", "1c", 0.5, 0.5, 0], ["C", "1d", 0.5, 0.5, 0.5]], "relaxed_in": "r²SCAN", "before_relaxation": {"source": "a calculated one from the Alexandria database", "space_group": "P4/mmm", "cell": {"a": 5.393, "c": 3.96}, "sites": [["La", "2e", 0, 0.5, 0.5], ["Mg", "1a", 0, 0, 0], ["Ru", "1c", 0.5, 0.5, 0], ["C", "1d", 0.5, 0.5, 0.5]]}}, "notes_on_the_results": {"notes": ["The formation energy is relative to double hcp La, hcp Mg, hcp Ru and graphite.", "No lower state came from starting with parallel spins."]}, "run_times": {"relaxation_and_ground_state": ["The learned potential PET-MAD, first guess at the structure, which DFT may not use (5 atoms): 10 s on 4 vCPUs (Intel Xeon).", "r²SCAN single point, 5 runs (5 atoms): from 7 s (300 k-points, light settings) to 11 s (300 k-points, spin-polarised, light settings) on 4 vCPUs (AMD EPYC), summing to 51 s.", "r²SCAN relaxation (5 atoms, 300 k-points, 5 steps): 13 s on 4 vCPUs (AMD EPYC).", "r²SCAN single point with band energies (5 atoms, 350 k-points, bands at 194 k-points): 13 s on 4 vCPUs (AMD EPYC).", "Together these used 5.8 vCPU-minutes."]}}